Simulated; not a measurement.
{"material": "amorphous Nb₇₈La₈Ta₈Si₆ oxide", "nominal_atomic_percent": {"La": 2.36, "Nb": 23.01, "O": 70.5, "Si": 1.77, "Ta": 2.36}, "how_its_cells_were_made": "The learned potential PET-MAD-S 1.6 cooled 6 melts of about 101 atoms (starting temperature 3300 to 3700 K) at 73 to 81 K/ps, with its pressure corrected to DFT's, to 45% of their starting temperature, and then to 300 K in a few ps. VASP, in r²SCAN+rVV10 without spin, then relaxed each glass's atoms and volume at 0 K. Springs kept the hot anions from pairing. So fast a quench leaves more disorder than a real glass has, and the composition may really crystallise or unmix.", "cell": "Number 6 of 6. One cell's values scatter about the glass's.", "atoms_in_the_cell": {"La": 2, "Nb": 24, "O": 72, "Si": 2, "Ta": 2}, "structure": {"method": "A learned potential's quench, last relaxed in r²SCAN+rVV10 by our DFT code.", "cubic_cell_side_angstrom": 11.634, "positions_angstrom": {"La": [[2.47, 2.05, 10.96], [8.54, 3.53, 7.93]], "Nb": [[5.08, 5.51, 8.05], [10.83, 3.73, 0.23], [7.0, 2.03, 11.38], [3.26, 2.44, 7.38], [10.9, 10.27, 6.09], [5.69, 0.8, 8.05], [2.14, 9.02, 4.03], [5.49, 9.7, 5.76], [10.09, 0.61, 0.35], [7.97, 9.22, 7.81], [8.89, 2.29, 2.8], [1.64, 3.81, 3.17], [0.13, 2.18, 5.49], [1.5, 7.35, 9.69], [9.98, 4.68, 4.3], [2.99, 6.5, 1.44], [2.57, 0.85, 2.6], [6.02, 0.09, 2.71], [0.13, 3.94, 8.88], [6.2, 7.59, 10.79], [8.23, 9.28, 1.81], [5.13, 8.18, 2.48], [7.58, 10.63, 10.59], [9.78, 6.71, 9.86]], "O": [[9.01, 7.81, 8.18], [10.5, 6.47, 3.93], [11.21, 3.88, 2.01], [4.57, 4.56, 9.68], [4.51, 6.76, 6.69], [4.52, 6.39, 2.63], [2.4, 7.64, 5.34], [6.71, 9.17, 9.43], [8.62, 0.86, 10.73], [1.59, 0.38, 9.43], [9.12, 2.56, 0.76], [6.96, 7.9, 2.49], [9.97, 2.5, 4.37], [2.36, 2.7, 1.76], [9.93, 0.68, 2.22], [9.9, 5.33, 8.62], [3.79, 4.83, 0.72], [2.9, 8.28, 2.25], [10.95, 0.47, 5.68], [0.25, 4.07, 4.7], [11.54, 1.76, 0.14], [8.24, 7.34, 10.64], [4.45, 1.2, 6.57], [4.45, 1.15, 2.75], [10.18, 5.46, 11.31], [7.33, 1.57, 3.33], [8.82, 10.39, 9.26], [9.8, 8.36, 2.27], [6.76, 0.38, 0.94], [6.92, 9.23, 0.23], [0.8, 5.72, 8.93], [11.19, 10.92, 11.05], [5.2, 10.15, 2.15], [6.71, 3.44, 0.95], [6.29, 0.32, 9.93], [1.1, 1.78, 3.74], [6.13, 10.72, 7.39], [8.99, 10.42, 0.43], [9.05, 10.31, 6.72], [11.28, 7.91, 9.97], [2.98, 3.87, 4.23], [2.25, 6.76, 11.25], [4.8, 7.81, 0.48], [1.78, 3.02, 8.66], [4.94, 2.34, 11.32], [3.84, 9.35, 6.7], [4.03, 4.08, 7.11], [7.83, 10.51, 3.01], [10.34, 3.11, 9.76], [10.21, 8.97, 4.83], [2.3, 0.21, 0.97], [6.9, 8.59, 6.22], [7.16, 3.18, 9.96], [5.21, 7.06, 9.3], [2.44, 7.53, 8.05], [7.03, 1.8, 7.48], [6.41, 5.81, 11.37], [0.57, 8.39, 3.2], [2.58, 10.82, 3.6], [11.15, 3.09, 7.15], [11.53, 10.1, 7.89], [9.13, 4.73, 5.82], [1.9, 9.24, 10.03], [5.83, 11.11, 4.62], [4.58, 8.74, 4.27], [8.67, 4.2, 3.01], [4.1, 1.71, 8.94], [1.67, 5.64, 2.36], [0.96, 9.85, 5.35], [0.82, 3.95, 10.9], [1.77, 1.87, 6.29], [6.77, 5.12, 7.75]], "Si": [[3.28, 7.81, 6.7], [10.67, 8.04, 3.6]], "Ta": [[5.28, 4.27, 11.43], [0.63, 10.53, 9.6]]}}, "density": {"method": "The volume that VASP's r²SCAN+rVV10 gave after the learned potential's quench.", "known_error": "It was 4% from the measured density (root mean square) in 45 oxide glasses and dense films.", "g_per_cm3": 4.3}, "thermal_conductivity": {"method": "Calculated by the harmonic theory of Allen and Feldman, in r²SCAN+rVV10 without spin, by our plane-wave PAW DFT code. That relaxed the cell's atoms again at its volume, to 0.003 eV/Å, and found its force constants by perturbation theory, at 500 eV and Γ. They were interpolated to 4×4×4 wavevectors, with the long-ranged forces of the Born charges. A mode's diffusivity sums its couplings to the others by the heat flux, and we gave that sum's delta function a Gaussian's standard deviation of 1.1 meV, which is four spacings of the lower half of the modes. The modes have Bose–Einstein statistics, and the structure is frozen at every temperature. Anharmonicity, the long free paths of sound waves, any electrons' heat and a film's interfaces are left out.", "known_error": "It usually reads low, and it failed its check on films. For about 55 bulk oxide glasses at room temperature, it gave a median 0.8 of the measured value, and 0.65 to 1.1 for eight in ten. About a quarter of those were measured as diffusivities, which we multiplied by our own heat capacities. For 19 oxide and nitride films the median was 0.8 too, but that range was 0.5 to 1.6, and it predicted the changes between one laboratory's films no better than assuming none. In–Zn and In–Ga–Zn oxides read 0.45 to 0.75, and no oxide of Hf or Zr could be checked. Other temperatures are nearly unchecked, and the cold values can be much lower still, as Si₃N₄'s was at 100 K.", "at_300_k_w_per_m_k": 0.688, "along_x_y_and_z_at_300_k_w_per_m_k": [0.646, 0.734, 0.683], "by_temperature_w_per_m_k": {"100 K": 0.367, "150 K": 0.489, "200 K": 0.576, "250 K": 0.64, "300 K": 0.688, "400 K": 0.75, "500 K": 0.787, "600 K": 0.81}}, "dielectric_response": {"method": "Perturbation theory in r²SCAN+rVV10 by our DFT code, on a shifted 2×2×2 mesh, with the ions' part from the harmonic modes at Γ. One soft mode can dominate that part in a cell.", "known_error": "These weren't themselves checked against measurements. In 356 oxide cells both constants were a median 2% above those of a method in VASP, whose static constant erred by about 25% against measured oxides. That one was 1.6 to 1.8 times too high for five of nine films with much La or Zr, and only 0.4 to 0.6 of the four highest measured constants, those of Nb₂O₅, SrTa₂O₆, LaLuO₃ and a bismuth borate.", "electronic_dielectric_constant": 4.06, "static_dielectric_constant": 27.2, "mean_born_charges_e": {"La": 4.74, "Nb": 5.96, "O": -2.39, "Si": 4.44, "Ta": 5.34}}, "run_times": ["r²SCAN+rVV10 relaxation, perturbation theory with a field and Allen–Feldman sums in our DFT code (102 atoms): 661 s on 16 vCPUs (AMD EPYC)."]}